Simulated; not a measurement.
{"formula": "Ag2CdSiTe3S", "space_group": "Cm", "property": "infrared spectrum", "method": {"name": "r²SCAN+rVV10, from the harmonic vibrations at Γ and the Born charges, with the response to a field in r²SCAN", "program": "dft", "known_error": "In our tests of r²SCAN on 200 measured infrared and Raman lines of 41 crystals, half of the frequencies were within 1.6% and nine in ten within 7%, soft ones worst, but no intensity was compared with a measurement."}, "notes": ["By symmetry, the optical modes are 12A′ + 9A″, seen in both Raman and infrared spectra.", "Only a few kinds of bond are examined in naming a mode's motion, so it may also stretch others.", "The lines are at their harmonic, transverse frequencies. Stability away from Γ wasn't calculated. Intensities are areas, averaged over directions and for a mole of the formula as it's written. A relative one has the largest as 100. Brackets give the direction of the field that is absorbed. Only the main shares of the kinetic energy are given.", "The values leave out spin–orbit coupling.", "The remaining notes are on the crystal's structure and ground state.", "r²SCAN+rVV10 puts Cu's and Ag's filled d levels too high, so such a compound's gap is typically 0.6 to 1.1 eV too narrow, and can close."], "values": {"infrared_active_lines": 21, "strongest_line_cm-1": 462, "its_intensity_km_per_mol": 605, "total_intensity_km_per_mol": 1734, "highest_polar_longitudinal_frequency_cm-1": 481, "lines": [{"frequency_cm-1": 27, "symmetry": "A″ (∥ b)", "relative_intensity": 0, "raman_active": true, "kinetic_energy": "Ag 44%, Te 34%, Cd 21%"}, {"frequency_cm-1": 30, "symmetry": "A′ (⊥ b)", "relative_intensity": 0, "raman_active": true, "kinetic_energy": "Cd 37%, Te 30%, Ag 28%"}, {"frequency_cm-1": 39, "symmetry": "A″ (∥ b)", "relative_intensity": 0, "raman_active": true, "kinetic_energy": "Ag 67%, Te 25%"}, {"frequency_cm-1": 60, "symmetry": "A′ (⊥ b)", "relative_intensity": 1, "raman_active": true, "kinetic_energy": "Ag 60%, Te 20%"}, {"frequency_cm-1": 61, "symmetry": "A″ (∥ b)", "relative_intensity": 0, "raman_active": true, "kinetic_energy": "Ag 68%, Te 28%"}, {"frequency_cm-1": 64, "symmetry": "A′ (⊥ b)", "relative_intensity": 0, "raman_active": true, "kinetic_energy": "Cd 44%, Te 23%, Ag 21%"}, {"frequency_cm-1": 104, "symmetry": "A′ (⊥ b)", "relative_intensity": 6, "raman_active": true, "kinetic_energy": "Ag 56%, Te 39%"}, {"frequency_cm-1": 115, "symmetry": "A″ (∥ b)", "relative_intensity": 9, "raman_active": true, "kinetic_energy": "Te 43%, Ag 35%, Cd 20%"}, {"frequency_cm-1": 116, "symmetry": "A′ (⊥ b)", "relative_intensity": 18, "raman_active": true, "kinetic_energy": "Te 43%, Cd 27%, Ag 26%"}, {"frequency_cm-1": 131, "symmetry": "A′ (⊥ b)", "relative_intensity": 0, "raman_active": true, "kinetic_energy": "Te 73%, Ag 20%"}, {"frequency_cm-1": 132, "symmetry": "A″ (∥ b)", "relative_intensity": 0, "raman_active": true, "kinetic_energy": "Te 79%, Ag 16%"}, {"frequency_cm-1": 141, "symmetry": "A′ (⊥ b)", "relative_intensity": 4, "raman_active": true, "kinetic_energy": "Te 64%, Ag 22%"}, {"frequency_cm-1": 145, "symmetry": "A″ (∥ b)", "relative_intensity": 11, "raman_active": true, "kinetic_energy": "Te 63%, Cd 20%, Ag 16%"}, {"frequency_cm-1": 146, "symmetry": "A″ (∥ b)", "relative_intensity": 2, "raman_active": true, "kinetic_energy": "Te 65%, Cd 18%, Ag 15%"}, {"frequency_cm-1": 151, "symmetry": "A′ (⊥ b)", "relative_intensity": 3, "raman_active": true, "kinetic_energy": "Te 70%, Cd 23%"}, {"frequency_cm-1": 214, "symmetry": "A′ (⊥ b)", "relative_intensity": 3, "raman_active": true, "kinetic_energy": "S 47%, Si 26%, Te 24%", "motion": "shifts SiS groups"}, {"frequency_cm-1": 240, "symmetry": "A″ (∥ b)", "relative_intensity": 9, "raman_active": true, "kinetic_energy": "S 85%", "motion": "stretches Ag–S"}, {"frequency_cm-1": 240, "symmetry": "A′ (⊥ b)", "relative_intensity": 11, "raman_active": true, "kinetic_energy": "S 85%", "motion": "shifts SiS groups"}, {"frequency_cm-1": 336, "symmetry": "A″ (∥ b)", "relative_intensity": 51, "raman_active": true, "kinetic_energy": "Si 89%", "motion": "turns SiS groups"}, {"frequency_cm-1": 342, "symmetry": "A′ (⊥ b)", "relative_intensity": 58, "raman_active": true, "kinetic_energy": "Si 86%", "motion": "turns SiS groups"}, {"frequency_cm-1": 462, "symmetry": "A′ (⊥ b)", "relative_intensity": 100, "raman_active": true, "kinetic_energy": "Si 60%, S 39%", "motion": "stretches Si–S"}]}, "structure": {"cell": {"a": 8.512, "b": 8.705, "c": 7.389, "beta": 124}, "sites": [["Ag", "4b", 0, 0.221, 0], ["Cd", "2a", 0.5042, 0, 0.465], ["Si", "2a", 0.0198, 0, 0.4628], ["Te", "2a", 0.6597, 0, 0.2077], ["Te", "4b", 0.1175, 0.2275, 0.7153], ["S", "2a", 0.1288, 0, 0.2621]], "relaxed_in": "r²SCAN+rVV10", "starting_structure": "a calculated one from the Open Quantum Materials Database"}, "ground_state": {"method": "r²SCAN+rVV10", "program": "dft", "energy_above_hull_meV_per_atom": 63, "magnetic_order": "none"}, "notes_on_the_results": {"notes": ["The Born charges, as means over directions and each element's atoms, are 1.10 for Ag, 2.39 for Cd, 2.60 for Si, −1.58 for Te and −2.43 for S. A line's dipole needn't follow from the mean Born charges, since their principal values run from 1.66 to 2.77 for Cd, from −2.46 to −0.86 for Te and from −3.66 to −1.66 for S."]}, "run_times": {"this_property": ["r²SCAN+rVV10 finite-difference Γ-point phonons with their ground state (8 atoms, 100 k-points): 2.2 min on 16 vCPUs (AMD EPYC).", "r²SCAN DFPT permittivity and Born charges with their ground state (8 atoms, 100 k-points, further k-points of its own for the field's response): 2.5 min on 16 vCPUs (AMD EPYC).", "Together these used 75 vCPU-minutes."]}}